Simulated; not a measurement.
{"formula": "Rb3BiSb2O6", "space_group": "P-3m1", "property": "electric field gradients and quadrupole couplings", "method": {"name": "r²SCAN", "program": "dft", "known_error": "In our tests on 74 crystals, 83 quadrupole couplings of various elements lay typically 10% from the measured ones, and within 25% four times in five, though small ones can be far off."}, "notes": ["The gradients are for atoms at rest. Vzz is the tensor's principal value of largest size. A coupling is the size of eQVzz/h, for the isotope's tabulated quadrupole moment Q (Stone, IAEA, INDC(NDS)-0833, 2021, and for Bi arXiv:2503.19488). A site's number counts its element's sites in the structure's order. The gradients are calculated with harder PAW data than usual, which can change the gradients at elements other than Bi by about a tenth.", "Spin–orbit coupling is left out, which can move the gradients at and beside Bi and Sb. In our tests it moved some heavy elements' by next to nothing, and Bi's in Bi₂Se₃ by over half.", "The remaining notes are on the crystal's structure and ground state.", "The gap in r²SCAN is typically 20 to 30% too narrow, by our tests.", "With spin–orbit coupling a gap in r²SCAN is usually too narrow, so it needn't be nearer the real one than the gap without."], "values": {"sites": {"Rb1": {"Vzz_1e21_V_per_m2": -9.31, "asymmetry": 0.0, "isotope": "87Rb", "quadrupole_coupling_size_MHz": 30.0, "highest_NQR_line_MHz": 15.0}, "Rb2": {"Vzz_1e21_V_per_m2": 3.76, "asymmetry": 0.0, "isotope": "87Rb", "quadrupole_coupling_size_MHz": 12.1, "highest_NQR_line_MHz": 6.07}, "Bi": {"Vzz_1e21_V_per_m2": 3.02, "asymmetry": 0.0, "Vzz_axis": "along c", "isotope": "209Bi", "quadrupole_coupling_size_MHz": 30.8, "highest_NQR_line_MHz": 5.14}, "Sb": {"Vzz_1e21_V_per_m2": -29.9, "asymmetry": 0.0, "isotope": "121Sb", "quadrupole_coupling_size_MHz": 392, "highest_NQR_line_MHz": 118}, "O": {"Vzz_1e21_V_per_m2": 10.0, "asymmetry": 0.09, "isotope": "17O", "quadrupole_coupling_size_MHz": 6.19, "highest_NQR_line_MHz": 1.85}}}, "structure": {"cell": {"a": 6.208, "c": 7.503}, "sites": [["Rb", "1a", 0, 0, 0], ["Rb", "2d", "1/3", "2/3", 0.3478], ["Bi", "1b", 0, 0, 0.5], ["Sb", "2d", "1/3", "2/3", 0.8116], ["O", "6i", 0.1743, 0.8257, 0.6896]], "relaxed_in": "r²SCAN", "starting_structure": "a guess, made by putting other elements into another crystal's structure, and relaxing or resizing it with learned potentials"}, "ground_state": {"method": "r²SCAN", "program": "dft", "energy_above_hull_meV_per_atom": 0, "magnetic_order": "none"}, "notes_on_the_results": {"notes": ["By Löwdin's projections, Bi's p orbital along the axis of Vzz holds 0.51 electrons, and the two across it 0.53 each on average. These counts move charge from anions to cations, so they compare only between sites with like neighbours, and to about 0.03 electron. In our tests an imbalance of under 0.2 electron followed the gradient poorly."]}, "run_times": {"this_property": ["r²SCAN single point with electric field gradients (12 atoms, 144 k-points, 800 eV cutoff): 39 s on 4 vCPUs (Intel Xeon).", "r²SCAN single point (12 atoms, 144 k-points): 21 s on 4 vCPUs (Intel Xeon).", "Together these used 4.0 vCPU-minutes."]}}